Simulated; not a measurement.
{"formula": "NaLi2(CO3)2", "space_group": "P-1", "property": "relaxed structure and formation energy", "method": {"name": "r²SCAN", "program": "dft", "known_error": "On oxides and halides in our tests, it missed measured formation enthalpies by 0.07 eV per atom and volumes by 1% on average. Its competing phases and elements may have used any of our builds. Put on one zero, their energies agreed within 0.13 meV per atom in nine of ten, but about one magnetic run in fifty ended in another state."}, "notes": ["A learned potential took the relaxation's first steps, and DFT finished it. No distortion of lower symmetry was looked for, except any that an order of spins or orbitals brings, so the crystal may be unstable against one.", "The hull is built from a list of measured and predicted phases of these elements, in the same method. Most of those were relaxed by a learned potential and then loosely by DFT, which in a few left the potential's cell as it was.", "The states at the Fermi level are averaged over about 0.1 eV.", "A label such as O1 counts that element's sites, in the structure's order.", "The formation energy is relative to bcc Na, bcc Li, graphite and O₂ molecules.", "Our list of phases has no other structure of this formula, so none was compared.", "r²SCAN can give a metal moments that are too large, or that the real one lacks, and can choose the wrong order."], "caution": "Some of these results are doubtful; see the notes after them.", "values": {"formation_energy_eV_per_atom": -1.734, "energy_above_hull_meV_per_atom": 74, "cohesive_energy_eV_per_atom": 5.05, "band_gap_eV": 0.0, "states_at_fermi_level_per_eV_per_atom": 0.51, "unenhanced_sommerfeld_coefficient_mJ_per_K2_per_mol_of_atoms": 1.21, "density_g_per_cm3": 2.15, "volume_Å3_per_atom": 11.0, "magnetic_order": "ferromagnetic", "kind_of_order_is_decided_in_this_method": false, "net_moment_μB_per_formula_unit": 1.0, "dimensions_of_bonding": 3, "is_polar": false, "nearest_neighbours_Å": {"C–O": 1.27, "Li–O": 1.91, "Na–O": 2.36}, "neighbours": {"Na": "6 O (2 at 2.36, 2 at 2.38 and 2 at 2.48 Å) [NaO₆ octahedron, angles 83 to 97°]", "Li": "4 O at 1.91 to 2.02 Å [LiO₄ tetrahedron, angles 96 to 124°]", "C": "3 O (2 at 1.27 and 1 at 1.29 Å)", "O1": "1 C at 1.29 Å, 2 Li at 1.96 and 2.02 Å and 1 Na at 2.48 Å", "O2": "1 C at 1.27 Å, 1 Li at 1.91 Å and 1 Na at 2.36 Å", "O3": "1 C at 1.27 Å, 1 Li at 1.95 Å and 1 Na at 2.38 Å"}, "shortest_distances_of_other_pairs_Å": {"Li–Li": 2.65, "Na–Li": 3.47}, "lowest_mixture_of_other_formulas": [{"formula": "Li2CO3", "space_group": "C2/c", "share_of_atoms": 0.545, "formation_energy_eV_per_atom": -2.024, "structure_is_from": "the Materials Project"}, {"formula": "Na2C2O5", "space_group": "P-1", "share_of_atoms": 0.409, "formation_energy_eV_per_atom": -1.72, "structure_is_from": "our own calculations"}, {"formula": "O2", "space_group": "C2/m", "share_of_atoms": 0.045, "formation_energy_eV_per_atom": -0.028, "structure_is_from": "the Materials Project"}], "energy_above_that_mixture_meV_per_atom": 74}, "structure": {"cell": {"a": 4.875, "b": 4.918, "c": 6.038, "alpha": 77.99, "beta": 73.35, "gamma": 61.12}, "sites": [["Na", "1a", 0, 0, 0], ["Li", "2i", 0.2389, 0.2959, 0.3575], ["C", "2i", 0.4133, 0.3415, 0.74], ["O", "2i", 0.1658, 0.3493, 0.6959], ["O", "2i", 0.3404, 0.9167, 0.2439], ["O", "2i", 0.4074, 0.5943, 0.7669]], "relaxed_in": "r²SCAN", "before_relaxation": {"source": "a calculated one from the Alexandria database", "space_group": "P-1", "cell": {"a": 4.964, "b": 5.025, "c": 6.206, "alpha": 79.11, "beta": 74.01, "gamma": 60.66}, "sites": [["Na", "1a", 0, 0, 0], ["Li", "2i", 0.245, 0.3026, 0.3527], ["C", "2i", 0.4131, 0.3369, 0.7399], ["O", "2i", 0.1699, 0.3472, 0.6895], ["O", "2i", 0.3445, 0.9215, 0.2399], ["O", "2i", 0.4062, 0.5867, 0.7698]]}}, "notes_on_the_results": {"notes": ["Through its 6 O, Na shares corners with 8 Li and 6 C. Through its 4 O, Li shares an edge with 1 Li, and corners with 4 Na and 4 C. Through its 3 O, C shares corners with 3 Na and 4 Li.", "The magnetic order is undecided, since a rougher run with opposed spins, which are slight within the atomic spheres, ended near or below parallel spins and wasn't followed up.", "Its Fermi level lies about 0.2 eV below a gap of about 5.8 eV, with 1 hole between them for every 11 atoms. The crystal's carriers and moments are those of holes in its anions' p bands. A functional without exact exchange spreads such holes too far, and so can a hybrid on the same symmetric structure. A real crystal would probably trap them, on single anions or in bonds between two, and not be a magnetic metal."]}, "run_times": {"relaxation_and_ground_state": ["The learned potential PET-MAD, first guess at the structure, which DFT may not use (11 atoms): 11 s on 4 vCPUs (AMD EPYC).", "r²SCAN single point (11 atoms, 80 k-points, spin-polarised): 5 s on 4 vCPUs (AMD EPYC).", "r²SCAN single point, 12 runs (11 atoms): from 4 s (245 k-points, spin-polarised, light settings) to 69 s (770 k-points, spin-polarised) on 16 vCPUs, summing to 2.6 min.", "r²SCAN relaxation, 3 runs (11 atoms): from 14 s (770 k-points, 6 steps) to 31 s (378 k-points, spin-polarised, 7 steps) on 16 vCPUs, summing to 61 s.", "r²SCAN single point with band energies, 2 runs (11 atoms, 770 k-points, spin-polarised): 12 s (bands at 45 k-points) and 57 s (bands at 944 k-points) on 16 vCPUs.", "Together these used 78 vCPU-minutes."]}}